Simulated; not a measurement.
{"formula": "La5Sn3C", "space_group": "P6_3/mcm", "property": "electron–phonon coupling and superconductivity", "method": {"name": "An attempt at harmonic phonons and their coupling to the electrons by linear response in r²SCAN, without spin–orbit coupling", "program": "dft", "known_error": "In our tests, several metals that have been made had an imaginary phonon in PBEsol, and of the 48 that didn't, three had one in r²SCAN."}, "notes": ["The run wasn't on the structure given, but on the one to which it relaxes again in r²SCAN without moments."], "caution": "The crystal's structure or ground state is in some doubt; see the notes after the results.", "values": {"electron_phonon_coupling_lambda": null, "superconducting_temperature_K": null}, "structure": {"cell": {"a": 9.503, "c": 7.036}, "sites": [["La", "4d", "1/3", "2/3", 0], ["La", "6g", 0.2126, 0, 0.25], ["Sn", "6g", 0.5858, 0, 0.25], ["C", "2b", 0, 0, 0]], "relaxed_in": "r²SCAN", "starting_structure": "a calculated one from the Materials Project"}, "ground_state": {"method": "r²SCAN", "program": "dft", "energy_above_hull_meV_per_atom": 47, "magnetic_order": "ferromagnetic"}, "notes_on_the_results": {"notes": ["No value is given. The ground state has moments, which a run in PBEsol didn't keep, and this calculation is of the crystal without them.", "In r²SCAN it has an imaginary harmonic phonon, of 5.5i meV at q = (0.5, 0, 0) in the reciprocal axes of the cell that is given. The crystal may distort, or be held by its atoms' own motion, or the functional may be wrong. In that phonon, Sn has 51% of the atoms' mean square displacement and La 46%. That displacement is 57% along c and 43% in the plane of a and b. Of the mean square motion between Sn and its nearest neighbours (La), 1% is along the bonds and the rest across them.", "The remaining notes are on the crystal's structure and ground state.", "DFT often gives a metal weak moments that the real one lacks, so this one's may not be real."]}, "run_times": {"this_property": ["r²SCAN single point, 2 runs (18 atoms): 19 s (36 k-points) and 39 s (189 k-points) on 4 vCPUs (AMD EPYC).", "r²SCAN relaxation (18 atoms, 96 k-points, 4 steps): 15 s on 16 vCPUs (AMD EPYC).", "r²SCAN DFPT electron–phonon coupling with its ground state, Boltzmann resistivity and Eliashberg equations, stopped early after an imaginary phonon (18 atoms, 4×4×4 k-mesh, 2×2×2 q-mesh): 5.1 min on 60 vCPUs (Intel Xeon).", "Together these used 5.2 vCPU-hours."]}}